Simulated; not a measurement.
{"formula": "LaTi2Al20", "space_group": "Fd-3m", "property": "relaxed structure and ground state", "method": {"name": "optB88-vdW", "program": "VASP 6.6.1", "in_general": "The crystal is relaxed with density functional theory in VASP, a plane-wave PAW code, using optB88-vdW, a nonlocal van der Waals functional, with spin. DFT starts from a learned potential's guess (PET-MAD or PET-OMat) where that lies near the starting structure, and from the starting structure too where the guess goes far. A few collinear magnetic orders are tried wherever a moment survives, and the relaxation keeps the starting symmetry unless such an order lowers it. All this is at 0 K, for perfectly ordered crystals, without zero-point energy, spin–orbit coupling or a Hubbard U. VASP gives the energies, forces and stresses, and our own optimiser moves the atoms and the cell, with the stress corrected for the finite cutoff."}, "structure": {"origin_choice": 2, "cell": {"a": 14.775}, "sites": [["La", "8a", 0.125, 0.125, 0.125], ["Ti", "16d", 0.5, 0.5, 0.5], ["Al", "16c", 0, 0, 0], ["Al", "48f", 0.4861, 0.125, 0.125], ["Al", "96g", 0.0591, 0.0591, 0.3251]], "relaxed_in": "optB88-vdW", "starting_structure": "a measured one from the Crystallography Open Database", "before_relaxation": {"space_group": "Fd-3m", "origin_choice": 2, "cell": {"a": 14.771}, "sites": [["La", "8a", 0.125, 0.125, 0.125], ["Ti", "16d", 0.5, 0.5, 0.5], ["Al", "16c", 0, 0, 0], ["Al", "48f", 0.4871, 0.125, 0.125], ["Al", "96g", 0.0591, 0.0591, 0.3256]]}}, "values": {"volume_Å3_per_atom": 17.53, "density_g_per_cm3": 3.19, "formation_energy_eV_per_atom": -0.269, "band_gap_eV": 0.0, "magnetic_order": "none"}, "measured": ["Measured at 298 K: a = 14.771 Å (Kangas et al., Journal of Solid State Chemistry, 2012; COD 1562862). The relaxed volume is 0.1% larger. In the measured cell, the relaxed fractional coordinates put every atom within 0.02 Å of its measured place."], "notes_on_the_results": {"notes": ["Relaxed LaTi₂Al₂₀: space group Fd-3m, 46 atoms in the primitive cell, 17.53 Å³ per atom, 3.19 g/cm³", "Neighbours: La has 16 Al (4 at 3.20 and 12 at 3.26 Å). Ti has 12 Al (6 at 2.62 and 6 at 2.86 Å) [icosahedron]. Al1 has 12 Al at 3.15 Å and 2 La at 3.20 Å. Al2 has 2 Ti at 2.62 Å and 10 Al (2 at 2.75 and 8 at 2.90 Å). Al3 has 10 Al at 2.75 to 3.15 Å, 1 Ti at 2.86 Å and 1 La at 3.26 Å.", "Formation energy: −0.269 eV per atom, from double hcp La (space group P6_3/mmc), hcp Ti (space group P6_3/mmc) and fcc Al (space group Fm-3m).", "Magnetism: no moments survive from a start with parallel spins.", "Band gap (optB88-vdW): none, so it is a metal. The density of states at the Fermi level, averaged over about 0.1 eV, is 0.29 per eV per atom."]}, "run_times": {"this_calculation": ["The learned potential PET-MAD, first guess at the structure, which DFT may not use (46 atoms): 7 s on 4 vCPUs (AMD EPYC).", "VASP, optB88-vdW single point, 2 runs (46 atoms): 1.9 min (2×2×2 k-mesh, spin-polarised, light settings) and 3.0 min (4×4×4 k-mesh) on 32 vCPUs.", "The learned potential PET-OMat, finite-difference Hessian to precondition DFT's relaxation (46 atoms): 8 s on 4 vCPUs (Intel Xeon).", "VASP, optB88-vdW relaxation (46 atoms, 3×3×3 k-mesh, 3 steps): 5.2 min on 32 vCPUs (Intel Xeon).", "VASP, optB88-vdW single point with band energies (46 atoms, 4×4×4 k-mesh, bands at 22 k-points): 8.5 min on 32 vCPUs (AMD EPYC).", "Together these used 9.9 vCPU-hours."]}}